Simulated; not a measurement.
{"formula": "Cs2SnI6", "space_group": "Fm-3m", "property": "the gap in a hybrid whose exact exchange follows the crystal's screening at every distance", "method": {"name": "a range-separated dielectric-dependent hybrid, starting from the crystal as relaxed in r²SCAN+rVV10", "program": "dft", "run_in": "DD-RSH-CAM", "by_quantity": ["band gap: DD-RSH-CAM; without spin–orbit coupling, which may invert its bands"], "in_general": "DD-RSH-CAM (Chen et al., 2018, Phys. Rev. Materials 2, 073803) has full exact exchange at short range, and at long range a share 1/ε∞, by r²SCAN. Elements beyond Ni bring spin–orbit coupling, except beside some lanthanides. Zero-point motion is omitted. On 37 semiconductors without O or Cu, at measured cells, its mean error was 0.16 eV, and plain HSE06's 0.22. Many oxides' gaps are 0.5 to 1 eV too wide. The DFT code gives the permittivity, the screening and the levels. Our own scripts fit the range, and find the band edges, taking levels between the k-mesh's points from a like hybrid of shorter range."}, "notes": ["The share at long range is the inverse of the electronic permittivity, which by perturbation theory in r²SCAN is 4.65."], "caution": "Some of these results are doubtful; see the notes after them.", "values": {"band_gap_by_DD-RSH-CAM_in_eV": null, "excess_of_the_least_direct_gap_over_the_band_gap_by_DD-RSH-CAM_in_eV": null, "electronic_permittivity_by_r²SCAN": 4.65, "inverse_range_of_the_screening_in_Å⁻¹": 1.13}, "structure": {"cell": {"a": 11.613}, "sites": [["Cs", "8c", 0.25, 0.25, 0.25], ["Sn", "4a", 0, 0, 0], ["I", "24e", 0.2474, 0, 0]], "relaxed_in": "r²SCAN+rVV10", "starting_structure": "a measured one from the Crystallography Open Database"}, "notes_on_the_results": {"notes": ["The DFT code calculated the crystal as relaxed in r²SCAN+rVV10, with no atom moved, and made its orbitals self-consistent in the dielectric-dependent hybrid DD-RSH-CAM. Here its share of exact exchange falls from 100% at short range to 21.5% at long range, and the rest is PBE's. The share is half way down when two electrons are 0.42 Å apart.", "The inverse range, μ = 1.13 Å⁻¹, is fitted to the screening, as calculated at 1638 wavevectors in the random-phase approximation on r²SCAN's bands.", "Band gap in DD-RSH-CAM, without spin–orbit coupling: 1.52 eV, direct, at Γ.", "The gap with the coupling isn't given. The coupling leaves r²SCAN with a gap of only 0.21 eV, so this calculation can't rule out that it inverts the bands, which this hybrid would misjudge."]}, "run_times": {"this_calculation": ["r²SCAN DFPT permittivity and Born charges with their ground state (9 atoms, 5×5×5 k-mesh, 5×5×5 k-mesh for the density and further k-points of its own for the field's response): 58 s on 16 vCPUs (AMD EPYC).", "RPA@r²SCAN dielectric matrix at one q-point with its ground state (9 atoms, 1 k-point, 1,633 empty bands, 150 eV screening cutoff): 41 s on 16 vCPUs (Intel Xeon).", "DD-RSH-CAM single point (9 atoms, 4×4×4 k-mesh): 84 s on 16 vCPUs (Intel Xeon).", "r²SCAN+SOC single point with band energies (9 atoms, 3×3×3 k-mesh, with a search for the band edges over many further k-points): 10 s on 16 vCPUs (Intel Xeon).", "Together these used 51 vCPU-minutes."]}}